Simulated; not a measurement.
{"formula": "Ce2MgSi2", "space_group": "P4/mbm", "property": "a calculation that gave no result", "of": {"calculation": "the Raman spectrum"}, "method": {"name": "the Raman spectrum, for the crystal as relaxed in r²SCAN", "program": "dft"}, "notes": ["The remaining notes are on the crystal's structure and ground state.", "r²SCAN leaves the 4f electron of trivalent Ce at the Fermi level, which can make an insulator a metal. A partly filled 4f shell has several states in r²SCAN, and a calculation can end in one that is up to 0.1 eV per atom above the lowest.", "r²SCAN can give a metal moments that are too large, or that the real one lacks, and can choose the wrong order."], "caution": "The crystal's structure or ground state is in some doubt; see the notes after the results.", "structure": {"cell": {"a": 7.412, "c": 4.371}, "sites": [["Ce", "4g", 0.18, 0.68, 0], ["Mg", "2b", 0, 0, 0.5], ["Si", "4h", 0.3858, 0.8858, 0.5]], "relaxed_in": "r²SCAN", "starting_structure": "a calculated one from the Materials Project"}, "ground_state": {"method": "r²SCAN", "program": "dft", "energy_above_hull_meV_per_atom": 0, "magnetic_order": "ferrimagnetic", "kind_of_order_is_decided_in_this_method": false}, "notes_on_the_results": {"notes": ["The electrons, or their response, did not reach self-consistency.", "The remaining notes are on the crystal's structure and ground state.", "The magnetic order is undecided, since the lowest states are too close to rank with confidence."]}, "run_times": {"this_calculation": ["r²SCAN finite-difference Γ-point phonons with their ground state, with its SCF unconverged, 2 runs (40 atoms, 100 k-points, spin-polarised): 59 min to 2.1 h each on 16 vCPUs."]}}